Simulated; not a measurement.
{"formula": "K4Na2Si6O15", "space_group": "C2/c", "property": "point defect", "of": {"defect": "Mg on Na's site"}, "method": {"name": "r²SCAN supercell at one k-point, searched from several starting structures in PBEsol, corrected for its size, and set against HSE06's band edges", "program": "VASP 6.6.1, with our DFT code for the band edges and the permittivity, and pydefect 0.10.1 for the correction"}, "notes": ["Charges from +1 to −1 were calculated, in a supercell of 108 atoms whose images lie 10.5 Å apart. There, at one mean-value k-point, away from Γ, VASP relaxed ten defect structures with PBEsol, and then, with r²SCAN, the best at each charge that the defect held. A relaxation stops, often at its first step in the second functional, once it is predicted to gain under 4 meV more in the first or 8 meV in the second, and that gain is counted. One that runs out of steps may have up to 50 meV left. The size correction (after Kumagai and Oba) uses a static permittivity of 5.1 to 6.9 by axis.", "The remaining notes are on the crystal's structure and ground state.", "The gap in r²SCAN is typically 20 to 30% too narrow, by our tests."], "caution": "Some of these results are doubtful; see the notes after them.", "values": {"host_band_gap_eV": 5.99, "stable_charges": [1, 0], "further_charges_may_be_stable": true, "transition_levels": [{"charges": "+1/0", "above_valence_band_eV": 5.78, "below_conduction_band_eV": 0.21, "kind": "shallow donor"}], "formation_energy_with_fermi_level_at_valence_band_top_eV": {"+1": -4.01, "0": 1.77}, "formation_energy_with_fermi_level_in_mid_gap_eV": -1.01, "growth_for_these_energies": {"favours_the_defect": "most", "chemical_potentials_from_elements_at_0_K_eV": {"Mg": -1.48, "Na": -0.63}, "in_equilibrium_with": ["elemental Si", "solid KNaSi₂O₅ from the Materials Project", "solid K₂Si₂O₅ (structure by analogy)", "solid K₂MgSi₃O₈ (structure by analogy)", "solid Na₂SiO₃ from the Materials Project"]}}, "structure": {"cell": {"a": 19.759, "b": 7.329, "c": 12.685, "beta": 117.91}, "sites": [["K", "8f", 0.0634, 0.1257, 0.1686], ["K", "8f", 0.2479, 0.3167, 0.1634], ["Na", "8f", 0.0813, 0.4121, 0.5904], ["Si", "8f", 0.0665, 0.2463, 0.887], ["Si", "8f", 0.1507, 0.1076, 0.5007], ["Si", "8f", 0.1746, 0.4531, 0.3856], ["O", "4e", 0, 0.7249, 0.25], ["O", "8f", 0.0422, 0.3157, 0.9815], ["O", "8f", 0.0867, 0.0254, 0.8961], ["O", "8f", 0.1321, 0.3089, 0.435], ["O", "8f", 0.1441, 0.1144, 0.6194], ["O", "8f", 0.1457, 0.3434, 0.9021], ["O", "8f", 0.1596, 0.4164, 0.2545], ["O", "8f", 0.234, 0.04, 0.5144]], "relaxed_in": "r²SCAN", "starting_structure": "a measured one from the Crystallography Open Database"}, "ground_state": {"method": "r²SCAN", "program": "our DFT code", "energy_above_hull_meV_per_atom": 4, "magnetic_order": "none"}, "notes_on_the_results": {"notes": ["Aligned by the mean electrostatic potential, HSE06's valence-band top lies 0.82 eV below r²SCAN's, and its conduction-band bottom 0.27 eV above r²SCAN's, whose gap is 4.90 eV with the supercell's settings. Unless it is said below, a deep level stays put while those edges move, so its depth changes by that edge's shift.", "The level (+1/0) is shallow: no deeper state of its electron was found by a search that began in PBEsol, and a hydrogen-like model with a calculated band mass of 0.51 free-electron masses binds it by roughly 0.21 eV.", "At a charge of +1, it has 4 O at 1.97 to 2.02 Å, where Na had 5 O at 2.28 to 2.70 Å (of which 1 O is now 2.99 Å away).", "These energies put the crystal 4 meV per atom above its competing phases of other formulas, which is within the functional's error, so it is taken as level with them, which narrows the chemical potentials' range or fixes them.", "At a charge of −1 the extra electrons spread widely from each of the search's usual starting structures that settled in PBEsol, whose conduction band lies too low. So four distorted starting structures were relaxed again at a k-point where that band lies 0.53 eV higher. None gave a settled structure with those electrons localised in the gap. A DX centre isn't ruled out.", "O₂ is taken as no richer than at 1000 K and 1 bar, and all else is at 0 K. With the Fermi level less than 4.01 eV above the valence-band top its energy is below zero, so it would form until it had pushed the Fermi level back.", "Only the nearest neighbours are listed, so longer bonds may be left out. HSE06 often makes so wide a gap too narrow, by a few tenths of an eV or, in the widest, by over 2 eV, so levels may lie further from one edge or both than is given, and one just inside the true gap may be missed. The edges' error also passes into the formation energies of charged states, and of those with a shallow or localised carrier."], "on_the_method": {"known_error": "Twenty donors' levels were 0.15 eV from measured ones on average, but the seven deeper than 0.1 eV were 0.4 off and the worst 1.4; formation energies were 0.5 eV off for Schottky and Frenkel pairs, nearly all in halides, and a like calculation of neutral oxygen vacancies was 0.8 eV off."}}, "run_times": {"this_property": ["Our DFT code, r²SCAN single point (54 atoms, 16 k-points): 23 s on 4 vCPUs (AMD EPYC).", "Our DFT code, HSE06 single point with band energies (54 atoms, 12 k-points, bands at 2 k-points): 6.3 min on 32 vCPUs (Intel Xeon).", "Our DFT code, r²SCAN single point with band energies (54 atoms, 30 k-points, bands at 4 k-points): 27 s on 4 vCPUs (Intel Xeon 6975P-C).", "Our DFT code, r²SCAN DFPT Γ-point phonons, permittivity and Born charges with their ground state (54 atoms, 16 k-points, further k-points of its own for the field's response): 2.1 min on 16 vCPUs (AMD EPYC).", "pydefect, finite-size charge corrections, 10 runs: 2 to 3 s each on 4 vCPUs (AMD EPYC), summing to 29 s.", "Its runs, timed or not, include those on the perfect crystal, and any on an element, but not those behind its hull of competing phases."]}}